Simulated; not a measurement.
{"material": "amorphous Ge₂₂As₁₁Sb₅Te₆₂", "family": "selector and phase-change alloys", "design": {"base": "Te", "second": "Ge", "second_percent": 22, "third": "As", "third_percent": 11, "fourth": "Sb", "fourth_percent": 5}, "nominal_atomic_percent": {"As": 11.0, "Ge": 22.0, "Sb": 5.0, "Te": 62.0}, "method": "One cell of this glass, which learned potentials quenched from the melt and DFT then relaxed. One cell's values scatter about the glass's. The melts were cooled under a load, which was chosen to bring six trial glasses near their measured densities. So fast a quench leaves more disorder than a real glass has, and the composition may really crystallise or unmix. VASP then calculated the cells in r²SCAN+rVV10 at one k-point, without spin. A cell counts as relaxed if no force is over 0.15 eV/Å. A learned potential proposes how the ions follow a strain or a field, and directions in which it slides are pinned. That can leave one cell's modulus a fifth too high. The moduli are Voigt's averages, an upper bound. Neighbours are counted within 0.4 Å of the sum of their covalent radii but not across four-membered rings, and their means are over the atoms. The mean bond length averages each kind of bond's median. The formation energy is from the elements' crystals and molecules, whose runs had their own cutoff and k-meshes, with no correction. The electrons' responses are plain r²SCAN's. The spectrum is of independent electrons on a finer mesh, with the empty bands raised by HSE06's shift. Tauc's line is fitted where α is 100,000 to 400,000 per cm. The index is at 1550 nm, from that spectrum alone. The index leaves out the defects' absorption, below the Tauc gap or under 0.25 eV in r²SCAN. A nearly gapless cell's index can be a fifth from the others'.", "check_against_measurements": {"summary": "Against measurements on chalcogenide films and glasses, this method's mean error, and its root-mean-square error in a change, were: density 3% low and 4% (32 cases, and 1 with no value); Young's modulus 14% low and 20% (32 cases); index 7% high and 11% (18 cases); dielectric constant κ 4% high and 24% (8 cases, and 2 with no value); Tauc gap 22% low and 29% (27 cases). Over amorphous materials of all sorts, they were 1% high and 2% for 50 bond lengths, and 1% high and 13% for 53 coordination numbers. Between like materials the Tauc gap did no better than predicting no change. There were too few cases to judge dielectric constant κ. No formation energy or thermal conductivity was compared.", "properties": {"density": {"bar": "met", "least_change_taken_as_resolved": "10%"}, "Young's modulus": {"bar": "missed, with an error in a change of 20%, against a bar of 13% and 44% for predicting no change", "least_change_taken_as_resolved": "22%"}, "refractive index": {"bar": "missed, with an error in a change of 11%, against a bar of 3.5% and 22% for predicting no change", "least_change_taken_as_resolved": "13%"}, "mean bond length": {"bar": "missed, with an error in a change of 2.7% among films, against a bar of 2% and 22% for predicting no change", "least_change_taken_as_resolved": "4%"}, "mean coordination number": {"bar": "missed, with an error in a change of 13% (15% among films), against a bar of 10% and 69% for predicting no change", "least_change_taken_as_resolved": "17%"}}, "failed": {"Tauc gap, between like materials": "an error in a change of 29%, against a bar of 9% and 24% for predicting no change"}}, "atoms_in_the_cell": {"As": 11, "Ge": 22, "Sb": 5, "Te": 62}, "density_g_per_cm3": 5.441, "youngs_modulus_gpa": 21.99, "mean_coordination": 2.68, "mean_bond_length_angstrom": 2.694, "formation_energy_ev_per_atom": 0.056, "static_dielectric_constant": 31.429, "refractive_index": 4.448, "tauc_gap_ev": 0.678, "bulk_modulus_gpa": 16.537, "shear_modulus_gpa": 8.601, "electronic_dielectric_constant": 15.71, "hse06_gap_between_levels_at_gamma_ev": 0.848, "failures": [], "structure_from_the_learned_potential": {"cubic_cell_side_angstrom": 14.845, "positions_angstrom": {"As": [[7.415, 12.887, 7.342], [4.259, 12.546, 11.423], [11.022, 7.34, 14.601], [1.069, 8.929, 5.0], [9.119, 12.88, 5.498], [5.813, 5.068, 13.513], [7.694, 0.902, 12.321], [8.554, 7.512, 0.018], [5.193, 9.897, 5.191], [4.103, 0.515, 14.114], [14.355, 10.02, 6.7]], "Ge": [[11.692, 9.605, 0.624], [2.516, 1.546, 6.253], [11.698, 7.871, 12.314], [5.051, 13.152, 13.701], [1.463, 4.66, 8.759], [5.253, 3.669, 7.683], [2.075, 11.553, 0.626], [13.544, 13.041, 0.866], [12.079, 2.645, 0.934], [12.889, 13.064, 10.076], [5.076, 8.762, 12.254], [11.693, 3.597, 5.002], [4.249, 8.744, 14.809], [13.417, 5.144, 10.471], [12.674, 6.771, 2.796], [11.147, 9.702, 4.283], [4.278, 3.096, 2.52], [1.269, 0.792, 1.562], [4.367, 7.649, 5.706], [5.107, 7.417, 1.888], [10.252, 0.331, 9.699], [8.622, 2.612, 7.32]], "Sb": [[0.571, 4.145, 2.827], [10.856, 10.594, 7.708], [7.633, 5.408, 4.638], [14.354, 1.295, 9.212], [8.625, 1.39, 3.198]], "Te": [[0.118, 0.675, 6.521], [14.233, 8.106, 12.787], [12.247, 8.332, 6.551], [3.428, 6.438, 3.614], [2.658, 4.149, 6.395], [5.605, 14.175, 5.865], [7.378, 3.867, 9.964], [9.721, 11.15, 1.444], [8.749, 10.112, 5.772], [10.194, 0.92, 5.507], [2.745, 10.433, 11.815], [0.544, 13.55, 10.052], [2.824, 10.908, 4.602], [13.723, 4.163, 8.084], [13.468, 3.237, 12.255], [7.745, 0.118, 8.943], [13.524, 9.238, 2.486], [6.356, 5.184, 1.261], [10.306, 0.336, 0.856], [7.483, 13.331, 3.501], [11.17, 6.425, 10.249], [8.248, 2.506, 14.348], [7.692, 6.681, 12.501], [1.748, 8.988, 0.714], [14.034, 1.701, 3.143], [1.363, 12.701, 13.19], [10.317, 3.88, 2.644], [7.642, 13.406, 13.586], [2.254, 7.947, 7.187], [6.703, 9.027, 3.163], [2.181, 3.264, 0.525], [6.306, 6.444, 6.999], [13.68, 5.777, 4.931], [1.787, 2.511, 10.325], [10.579, 10.235, 11.574], [13.147, 11.132, 13.922], [14.344, 0.181, 14.225], [11.775, 14.073, 7.898], [5.16, 1.432, 11.912], [11.768, 13.577, 2.667], [10.381, 2.882, 9.489], [6.497, 11.351, 10.711], [9.053, 9.138, 9.518], [3.253, 0.731, 3.889], [10.876, 3.763, 13.398], [4.994, 10.376, 8.626], [9.826, 5.072, 6.438], [4.636, 11.845, 1.084], [0.573, 6.824, 10.537], [10.17, 7.388, 3.116], [8.175, 10.022, 14.198], [13.728, 5.327, 0.888], [6.472, 2.858, 4.871], [13.021, 10.479, 10.038], [4.2, 0.709, 8.084], [13.025, 11.935, 5.593], [4.63, 4.696, 10.195], [5.793, 1.2, 1.156], [0.64, 12.564, 2.549], [3.585, 6.54, 13.317], [11.27, 14.132, 11.87], [4.652, 7.668, 9.651]]}}, "structure_relaxed_by_dft": {"cubic_cell_side_angstrom": 14.947, "positions_angstrom": {"As": [[7.068, 12.835, 7.362], [4.415, 12.559, 11.36], [11.037, 7.454, 14.776], [1.042, 8.945, 4.921], [8.932, 12.844, 5.628], [6.014, 5.137, 13.694], [7.797, 1.16, 12.236], [8.571, 7.856, 14.904], [5.141, 9.882, 5.288], [4.132, 0.648, 14.1], [14.503, 9.982, 6.747]], "Ge": [[11.74, 9.704, 0.758], [2.461, 1.593, 6.278], [11.85, 7.986, 12.493], [5.114, 13.384, 13.626], [1.513, 4.676, 8.941], [5.259, 3.86, 7.702], [2.151, 11.677, 0.569], [13.671, 13.054, 0.943], [12.202, 2.549, 1.007], [13.063, 13.185, 10.106], [5.123, 8.736, 12.474], [11.689, 3.486, 5.041], [4.347, 8.85, 0.015], [13.485, 5.156, 10.688], [12.786, 6.882, 2.958], [11.141, 9.802, 4.324], [4.21, 3.008, 2.515], [1.184, 0.821, 1.413], [4.284, 7.613, 5.658], [5.181, 7.471, 1.906], [10.126, 0.077, 9.741], [8.569, 2.441, 7.277]], "Sb": [[0.54, 4.184, 2.957], [10.998, 10.737, 7.754], [7.711, 5.231, 4.565], [14.51, 1.356, 9.297], [8.634, 1.246, 3.192]], "Te": [[14.927, 0.97, 6.502], [14.383, 8.093, 13.037], [12.285, 8.422, 6.558], [3.434, 6.396, 3.531], [2.666, 4.221, 6.504], [5.338, 14.109, 5.831], [7.825, 3.912, 9.973], [9.759, 11.314, 1.499], [8.777, 10.139, 5.905], [10.288, 0.858, 5.432], [2.874, 10.524, 11.934], [0.622, 13.683, 9.995], [2.821, 10.978, 4.727], [13.868, 4.238, 8.266], [13.105, 3.408, 12.641], [7.577, 14.764, 9.114], [13.609, 9.35, 2.592], [6.616, 5.35, 1.276], [10.587, 0.228, 0.99], [7.548, 13.396, 3.484], [11.35, 6.605, 10.339], [8.705, 2.639, 14.321], [7.778, 6.873, 12.601], [1.871, 9.098, 0.862], [13.985, 1.714, 2.983], [1.348, 12.793, 13.214], [10.409, 3.873, 2.665], [7.716, 13.76, 13.505], [2.13, 7.866, 7.086], [6.686, 9.12, 3.275], [2.073, 3.296, 0.539], [6.293, 6.369, 6.873], [13.791, 5.822, 5.06], [2.009, 2.371, 10.227], [10.883, 10.428, 11.722], [13.231, 11.166, 14.109], [14.391, 0.03, 14.217], [11.864, 14.188, 7.962], [5.257, 1.761, 12.015], [11.932, 13.523, 2.837], [10.349, 2.685, 9.41], [6.699, 11.268, 10.952], [9.275, 9.331, 9.701], [3.02, 0.792, 3.847], [10.444, 4.375, 12.989], [5.737, 9.883, 8.754], [9.788, 4.89, 6.509], [4.747, 11.988, 0.887], [0.629, 6.76, 10.842], [10.234, 7.436, 3.242], [8.415, 10.371, 14.131], [13.912, 5.495, 1.039], [6.462, 2.729, 4.83], [13.193, 10.564, 10.06], [3.988, 0.405, 8.053], [13.343, 12.082, 5.826], [4.883, 5.069, 10.214], [5.771, 1.224, 1.092], [0.761, 12.677, 2.552], [3.742, 6.478, 13.542], [11.407, 14.244, 11.915], [4.123, 7.769, 9.813]]}}, "run_times": ["melt and quench on a learned NEP in LAMMPS, and an anneal on PET-MAD-S 1.6, 6 runs (100 atoms): 812 to 1,112 s each on 4 vCPUs (AMD EPYC).", "r²SCAN+rVV10 relaxation in VASP, 6 runs (100 atoms): 1,222 to 2,436 s each on 16 vCPUs (AMD EPYC).", "r²SCAN response to a field in VASP, with no result: 93 s on 16 vCPUs (AMD EPYC).", "r²SCAN+rVV10 elastic constants in VASP, 6 runs (100 atoms): 1,032 to 1,799 s each on 16 vCPUs (AMD EPYC, Intel Xeon).", "HSE06 levels in VASP, 4 runs (100 atoms): 100 to 331 s each on 16 vCPUs (AMD EPYC).", "r²SCAN optical spectrum in VASP, 4 runs (100 atoms): 520 to 727 s each on 16 vCPUs (AMD EPYC, Intel Xeon).", "r²SCAN response to a field in VASP, 3 runs (100 atoms): 2,037 to 3,729 s each on 16 vCPUs (AMD EPYC, Intel Xeon).", "r²SCAN+rVV10 force constants in VASP, 3 runs (100 atoms): 577 to 1,121 s each on 16 vCPUs (AMD EPYC, Intel Xeon)."]}